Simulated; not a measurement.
{"fragment": "CH3CHCH3", "formula": "C3H7", "face": "θ-CuAl₂(101)", "about": "Part of a network of reactions for the thermal atomic layer deposition of CuAl2 on itself. The slab was cut from the crystal at rev-vdW-DF2's lattice (a = 6.044, c = 4.870 Å), and is 6.3 Å thick, with its lowest 42% of atoms held and Al and Cu outermost. In rev-vdW-DF2 its surface energy is 20% above that of the lowest face that was tried, (001), at chemical potentials midway between those of the film's equilibria with its two neighbouring solids. In rev-vdW-DF2's tests of this slab with Cl, CO and an adatom, a finer k-mesh than the energies' moved an energy of adsorption by up to 0.03 eV (2.5%), a wider cell (where the site was the same) by 0.01 eV (1.1%), and more held layers by 0.11 eV (10.4%), where the percentages are of those energies' mean size. By rev-vdW-DF2's static energies this ending would take up more Al even at the film's Al-poor limit, so a lone fragment here binds to a face that would probably be partly covered. The film is taken to be this form of the crystal, though it may grow in another, or be amorphous.", "method": "Plane-wave PAW DFT. rev-vdW-DF2 made the structures and vibrations, from starts that learned potentials proposed, and r²SCAN+rVV10, optB88-vdW and RPBE are single points on those structures. optB88-vdW is close kin to rev-vdW-DF2, so their agreement shows little, and RPBE has no dispersion, so it binds large fragments too weakly. A star marks what is adsorbed. Each fragment is alone in its cell on a clean face, where a film that grows is crowded and rough. Energies are electronic, with no zero-point energy unless they say so. The slab is Al48Cu24, with its lowest 30 atoms held, in a cell of 1.41 nm² by 22.5 Å, with a dipole correction. Its k-mesh is 2×2 shifted for structures and 3×3 shifted for energies, which are extrapolated from a Gaussian smearing of 0.2 eV. Each energy had a search for lower electronic states. rev-vdW-DF2's also tested for a magnet, and the other methods have spin only where it found one. Free molecules and solids were relaxed in rev-vdW-DF2 too, in cells and meshes of their own, and each method has one cutoff for them and the slab. Atoms count as bonded within 1.22 times the sum of their covalent radii plus 0.1 Å, and hollows of different stacking aren't told apart. Wavenumbers are with the slab held still, so by the reduced mass the stretch of a bond to one of its atoms is too low, by up to about half where that atom is much the lighter.", "search": "The learned potential PET-MAD relaxed 112 starts, which were made by docking it at random sites. It then tried 64 changes to the lowest. Another learned potential relaxed 144 more starts. DFT relaxed 4 of the proposed structures.", "known_errors": ["Against 9 binding energies of H, O and small molecules on Ru, Rh and Ir, derived from measurements, the mean absolute error was 0.33 eV (29% of the mean size) in rev-vdW-DF2, 0.49 (43%) in r²SCAN+rVV10, 0.33 (29%) in optB88-vdW and 0.29 (25%) in RPBE. In rev-vdW-DF2, all of them were too strong. RPBE's error is mostly that of NH₃ and two alkanes, which it binds too weakly or not at all. In rev-vdW-DF2, 7 differences between them of over 0.2 eV (0.61 on average) were 25% off, and 100% had the right sign. So rev-vdW-DF2 missed our pass mark (0.2 eV and 25%, with differences under 50% off and 85% right in sign). Trends between faces are barely tested. No measured case had a halogen, a precursor or a large ligand, or was on Mo or a compound.", "A random 75 early fragments were searched again, about three times as hard and from another seed. In rev-vdW-DF2 that found a state over 0.1 eV lower (3% of a mean formation energy) in 6 of them, by at most 0.8 eV. The larger ones among them had had about 50 to 65 starts on PET-MAD, where later ones have 112."], "first_starts_that_became_something_else_on_PET-MAD": {"CH3CHCH2* + H*": 5}, "formation_energy_eV": {"reaction": "3 CH4(g) → CH3CHCH3* + 2.5 H2(g)", "rev-vdW-DF2": 1.52, "r²SCAN+rVV10": 1.62, "optB88-vdW": 1.46, "RPBE": 2.41, "range": "0.95 eV, 54% of their mean size (0.16 eV without RPBE)", "signs": "agree"}, "in_rev-vdW-DF2": {"bonded": "C to 1 Al", "bonds_to_the_slab_Å": {"C5–Al(s)": [2.03]}, "own_bonds_Å": {"C1–C5": 1.53, "C5–C7": 1.53}, "bader_charge_e": -0.66, "bader_charges_e": {"C1": 0.01, "C5": -0.58, "C7": 0.02}, "work_function_eV": {"clean": 4.6, "with_it": 4.46}, "largest_move_of_a_slab_atom_Å": 0.12, "poses_and_their_eV_above_it_on_the_structures_mesh": [["C to 1 Al", 0.0], ["C to 1 Al", 0.06]], "structure_Å": "C1 0.00 0.00 2.50; H2 0.92 0.26 1.94; H3 0.30 -0.24 3.53; H4 -0.63 0.91 2.54; C5 -0.76 -1.18 1.87; H6 -0.07 -2.05 1.85; C7 -1.99 -1.57 2.69; H8 -2.73 -0.75 2.73; H9 -1.71 -1.81 3.73; H10 -2.50 -2.45 2.27; Al(s) -1.31 -0.67 -0.02"}, "run_times": ["a search for a fragment's poses with the learned potential PET-MAD (82 atoms): 336 s on 16 vCPUs (AMD EPYC).", "relaxations with a learned potential, and not DFT (82 atoms): 29 s on one shared H100.", "rev-vdW-DF2 relaxation of a slab, 5 runs (72 to 82 atoms): 53 to 186 s each on 16 vCPUs (AMD EPYC, Intel Xeon).", "rev-vdW-DF2 single point on a slab, with a search for lower electronic states, 3 runs (72 to 82 atoms): 18 to 276 s each on 16 vCPUs (AMD EPYC, Intel Xeon).", "r²SCAN+rVV10 single point on a slab, with a search for lower electronic states, 2 runs (72 to 82 atoms): 152 to 456 s each on 16 vCPUs (Intel Xeon).", "optB88-vdW single point on a slab, with a search for lower electronic states, 2 runs (72 to 82 atoms): 28 to 94 s each on 16 vCPUs (AMD EPYC, Intel Xeon).", "RPBE single point on a slab, with a search for lower electronic states, 2 runs (72 to 82 atoms): 21 to 54 s each on 16 vCPUs (AMD EPYC, Intel Xeon).", "rev-vdW-DF2 force constants of an adsorbate by finite differences in the DFT code, 2 runs (82 atoms): 376 to 685 s each on 16 vCPUs (AMD EPYC, Intel Xeon)."]}